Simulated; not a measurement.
{"formula": "LaFe4Sb12", "space_group": "Im-3", "property": "the elastic constants, and the bulk, shear and Young's moduli", "method": {"name": "small strains, starting from the crystal as relaxed in r²SCAN+D4", "program": "our DFT code", "run_in": "r²SCAN+D4", "as_run": ["Our DFT code strained the relaxed crystal, in r²SCAN+D4."], "in_general": "The cell is strained slightly along each independent direction, its atoms are relaxed, and the elastic constants are read from the stresses, in the ground state's own method and magnetic order. The moduli are Hill's means for a dense polycrystal at 0 K. They say how a perfect crystal gives at first, and nothing of when it yields or breaks. Our DFT code, VASP or ABINIT gives the forces and stresses, and our own scripts fit the constants to them. Outside our DFT code they also relax the atoms, and they correct VASP's stress for its cutoff."}, "notes": ["Our DFT code strained the relaxed crystal, in r²SCAN+D4."], "caution": "Some of these results are doubtful; see the notes after them.", "values": {"bulk_modulus_in_GPa": 78, "shear_modulus_in_GPa": 66, "Young's_modulus_in_GPa": 155}, "structure": {"cell": {"a": 9.131}, "sites": [["La", "2a", 0, 0, 0], ["Fe", "8c", 0.25, 0.25, 0.25], ["Sb", "24g", 0, 0.1616, 0.3364]], "relaxed_in": "r²SCAN+D4", "starting_structure": "a calculated one from the Materials Project"}, "notes_on_the_results": {"notes": ["Elastic constants in GPa (atoms relaxed under strains of about 2%): C₁₁ = 196, C₁₂ = 19.4, C₄₄ = 54.9.", "A polycrystal, by Hill's mean: bulk modulus 78.2 GPa, shear modulus 66.4 GPa, Young's modulus 155 GPa, Poisson's ratio 0.17.", "The constants are rough, as the moments change abruptly under strain.", "A scan of these strained cells with the program dftd4 found no sharp step in D4."], "on_the_method": {"caveats": ["The constants are rough, as the moments change abruptly under strain."]}}, "run_times": {"this_calculation": ["Our DFT code, r²SCAN+D4 relaxation in a fixed cell for the elastic constants, 2 runs (34 atoms, 7×7×7 k-mesh, spin-polarised): 13 min (5 steps) and 43 min (8 steps) on 32 vCPUs (AMD EPYC).", "Our DFT code, r²SCAN+D4 relaxation in a fixed cell for the elastic constants (34 atoms, 7×7×7 k-mesh, spin-polarised, 3 steps): 3.1 min on 16 vCPUs (AMD EPYC).", "dftd4, D4 dispersion coefficients under strain (34 atoms): 2 s on 4 vCPUs (AMD EPYC).", "Together these used 30 vCPU-hours."]}}